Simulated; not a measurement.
{"kind": "a ferroelectric domain wall's energy and its barrier to moving", "material": "CuBr", "phase": "wurtzite (P6₃mc), whose non-polar parent has flat hexagonal layers. That phase is assumed, and needn't be the stable one, nor switch in practice", "condition": "a bulk crystal strained across its polar axis, by −3% in both directions, with c relaxed, as in a film", "wall": "180° wall on (10-10), the zigzag inversion boundary IDB*", "method": "Plane-wave PAW DFT at 0 K, with no applied field and no zero-point energy, in our DFT code, whose builds are named with the runs below. The main method is r²SCAN+rVV10, on whose forces the structures were relaxed. The periodic cell has 36 sites and two walls, and is 30 Å long. Its first two vectors are the single domain's, and its third was free, under that domain's own stress, so that the energies are enthalpies. The two domains were joined at a plane and relaxed, from 3 starts. The learned potential PET-MAD then relaxed 15 shaken or shifted copies of one wall, and DFT tried 2 of the other forms that it found. In these soft halides the lower structures that such a search finds are mostly no single flat wall, as further rows reverse or cations leave their columns, though some are another form of one. So the wall was kept as the plain join relaxed, in every method. The step is a climbing elastic band of 9 images, on which one wall moves by 3.32 Å to its next like place, everywhere at once. PET-MAD relaxed 4 starting paths, and DFT 2 of them, with steps that the potential proposed. All that was done again in r²SCAN and PBEsol, each from its own relaxed crystal. The values in LDA and HSE06 are single points on the main method's structures, stretched to each one's own lattice, which tend to agree better than separate relaxations would. Our DFT code's energies are on a 3×5×1 k-mesh through Γ, where the relaxations had it shifted, at a cutoff of 450 eV (360 in HSE06). Its search for lower electronic states was on for each of those points, which were closed shells, without spin. A real wall moves far more easily, by small nuclei and with the help of heat.", "numerical_checks": "In a few early wurtzites and PbTiO₃, VASP's wall energies and barriers on the same structures lay within 3% of these. In 19 walls a search three times as wide changed no energy by over 0.1%, and lowered no barrier by over 3.4 mJ/m² (7%). In short cells of 17 wurtzites and PbTiO₃ the RPA's wall energies lay 3 to 14% over r²SCAN's, and its barriers within 9%. In AgI, CuI and CuBr its energies were 25 to 290% higher, and its barriers up to 41%. In nine fluorites its energies lay within 3%, but for the Pbca wall's, which were about 10 mJ/m² (35 to 71%) lower, and its barriers were up to 54% higher. In longer cells GaN's values moved by under 1%, and the energy and barrier of PbTiO₃'s 90° wall by 1.5 and 11%.", "series": ["The 180° wall on (10-10), the zigzag inversion boundary IDB*, in bulk CuBr that is strained across its polar axis, changing the biaxial strain"], "lab_check": "No measured barrier or binding energy was found, nor any directly measured wall energy, so those are unchecked. The main method met five of six marks on walls' structure and gap, which were set beforehand. At GaN's (10-10) wall one domain's Ga layers lie 7.5 pm along c from the other's N layers, against a measured 8 ± 1 (7% less), and the wall expands by 4.7 pm, against 0 ± 4, which is the miss (1.7% of the planes' spacing; Labat et al., doi:10.1021/acsnano.5b03857). That plane is lower than (11-20), as is seen. The gap there is unchanged within 0.4%, where luminescence suggests a fall of 0.55% (arXiv:1607.04036). That met its mark only barely, so small changes of a gap shouldn't be trusted. In GaN with 31% Sc, the steps between facing columns are 2% larger for the metals, and 15% smaller for N, than those imaged in a film that its authors modelled at that share (arXiv:2312.08645).", "doubts": ["Some of these results are doubtful; see the notes after them."], "wall_energy_mJ_per_m2": {"r²SCAN+rVV10": -2.8, "r²SCAN": 4.7, "PBEsol": -3.7, "LDA": 0.8, "HSE06": 61.5}, "lower_structures_that_aren't_counted": "The search, or a dip in a band, lowered the cell by 65 mJ/m² in r²SCAN+rVV10, 50 mJ/m² in r²SCAN and 99 mJ/m² in PBEsol, so the plain join is only metastable there.", "agreement": "The methods disagree on the sign of the wall's energy, and span 106% of the largest value.", "frame": "The wall lies in the xy plane, with the domain A above it and B below, and a step moves it upwards, so that B grows. From the non-polar parent, A's cations are shifted against its anions towards +x, and B's towards −x, and at a 90° wall both towards +z as well. A row is a line of atoms along x.", "in_r²SCAN+rVV10": {"single_domain": {"lattice_Å": {"a": 3.833, "c": 6.76}, "tensile_stress_GPa": {"a": -2.0, "c": 0.0}, "change_of_polarisation_as_the_wall_passes_by_Berry_phases_µC_per_cm2": 69.3}, "expansion_across_the_wall_pm": -8, "offset_of_A's_cation_lattice_from_B's_along_x_and_y_pm": [233, 0], "rows_across_the_wall": {"columns": "element, height above the wall (Å), shift along x (Å) from the middle of its three anions in the basal plane and the two along c", "rows": ["Cu -5.5 -0.997", "Cu -4.4 -1.006", "Cu -2.2 -0.970", "Cu -1.1 -1.099", "Cu 1.1 1.099", "Cu 2.2 0.969", "Cu 4.4 1.008", "Cu 5.5 0.995", "Cu 7.7 0.999"]}, "bonds_and_charges": {"about": "An ion's neighbours are the counter-ions within 1.27 times the mean of its three shortest bonds.", "in_a_domain": {"Cu": {"ions_by_number_of_neighbours": {"4": 2}, "shortest_mean_longest_bond_Å": [2.381, 2.416, 2.429], "least_and_most_Bader_charge": [0.53, 0.53]}, "Br": {"least_and_most_Bader_charge": [-0.53, -0.53]}}, "within_2.9_Å_of_the_wall": {"Cu": {"ions_by_number_of_neighbours": {"4": 4}, "shortest_mean_longest_bond_Å": [2.372, 2.429, 2.556], "least_and_most_Bader_charge": [0.5, 0.53]}, "Br": {"least_and_most_Bader_charge": [-0.52, -0.51]}}}}, "in_r²SCAN": {"lattice_Å": {"a": 3.863, "c": 6.779}, "tensile_stress_GPa": {"a": -2.1, "c": 0.0}, "change_of_polarisation_as_the_wall_passes_by_Berry_phases_µC_per_cm2": 67.6}, "in_PBEsol": {"lattice_Å": {"a": 3.818, "c": 6.694}, "tensile_stress_GPa": {"a": -2.2, "c": 0.0}, "change_of_polarisation_as_the_wall_passes_by_Berry_phases_µC_per_cm2": 68.8}, "band_edges": {"about": "On the k-mesh, with the potentials lined up in the middles of the domains.", "r²SCAN+rVV10": {"gap_of_a_single_domain_eV": 0.95, "gap_of_the_cell_with_walls_eV": 0.959, "shifts_of_its_valence_and_conduction_edges_eV": [-0.03, -0.02]}, "HSE06": {"gap_of_a_single_domain_eV": 2.211, "gap_of_the_cell_with_walls_eV": 2.196, "shifts_of_its_valence_and_conduction_edges_eV": [-0.03, -0.04]}}, "structure_in_r²SCAN+rVV10": {"about": "The atoms within 5.5 Å of the plane where the domains were joined, in Å.", "cell": [[6.76, 0.0, 0.0], [0.0, 3.833, 0.0], [0.0, 1.921, 29.704]], "atoms": ["Cu -1.157 1.917 -5.462", "Cu 2.218 0.000 -4.413", "Br -0.161 0.001 -4.358", "Cu -1.125 0.000 -2.124", "Br 3.246 0.000 -2.209", "Cu 2.196 1.916 -1.147", "Br -0.172 1.916 -1.012", "Cu 1.199 1.917 1.144", "Br 3.567 1.916 1.010", "Cu 4.518 3.833 2.123", "Br 0.149 3.833 2.205", "Cu 1.178 3.833 4.408", "Br 3.557 3.833 4.358", "Cu 4.552 1.917 5.464"]}, "notes_on_the_results": {"doubts": ["The values are those of the plain join, though the search found a lower structure in at least one functional.", "In r²SCAN+rVV10: The band passes a form that lies at least 83 meV below both its ends (43% of its height), which the values leave out. With so deep a dip, the band is given no barrier.", "In r²SCAN: The band passes a form that lies at least 61 meV below both its ends (33% of its height), which the values leave out. With so deep a dip, the band is given no barrier.", "In PBEsol: The band passes a form that lies at least 121 meV below both its ends (51% of its height), which the values leave out. With so deep a dip, the band is given no barrier."]}, "run_times": ["r²SCAN+rVV10 relaxation of the unit cell in our DFT code, with starts or steps proposed by the learned potential PET-MAD, and its Berry phases, 2 runs (4 atoms): 33 to 62 s each on 8 vCPUs (AMD EPYC, Intel Xeon).", "r²SCAN+rVV10 relaxations and elastic bands of a clean wall in our DFT code, with starts or steps proposed by the learned potential PET-MAD, 2 runs (36 atoms): 735 to 3,534 s each on 16 vCPUs (AMD EPYC, Intel Xeon).", "r²SCAN+rVV10 single points in our DFT code, with a search for lower electronic states (36 atoms): 113 s on 16 vCPUs (Intel Xeon 6975P-C).", "LDA relaxation of the unit cell in our DFT code, with starts or steps proposed by the learned potential PET-MAD, and its Berry phases, 2 runs (4 atoms): 103 to 112 s each on 8 vCPUs (Intel Xeon).", "LDA single points in our DFT code, with a search for lower electronic states (36 atoms): 26 s on 16 vCPUs (Intel Xeon 6975P-C).", "HSE06 relaxation of the unit cell in our DFT code, with starts or steps proposed by the learned potential PET-MAD, 2 runs (4 atoms): 68 to 84 s each on 8 vCPUs (Intel Xeon).", "HSE06 single points in our DFT code, with a search for lower electronic states (36 atoms): 21 s on one H100.", "r²SCAN relaxation of the unit cell in our DFT code, with starts or steps proposed by the learned potential PET-MAD, and its Berry phases, 2 runs (4 atoms): 33 to 36 s each on 8 vCPUs (AMD EPYC).", "r²SCAN relaxations and elastic bands of a clean wall in our DFT code, with starts or steps proposed by the learned potential PET-MAD, 2 runs (36 atoms): 516 to 3,167 s each on 16 vCPUs (AMD EPYC, Intel Xeon).", "r²SCAN single points in our DFT code, with a search for lower electronic states (36 atoms): 110 s on 16 vCPUs (Intel Xeon 6975P-C).", "PBEsol relaxation of the unit cell in our DFT code, with starts or steps proposed by the learned potential PET-MAD, and its Berry phases, 2 runs (4 atoms): 54 to 64 s each on 8 vCPUs (AMD EPYC, Intel Xeon).", "PBEsol relaxations and elastic bands of a clean wall in our DFT code, with starts or steps proposed by the learned potential PET-MAD, 2 runs (36 atoms): 457 to 2,982 s each on 16 vCPUs (AMD EPYC, Intel Xeon).", "PBEsol single points in our DFT code, with a search for lower electronic states (36 atoms): 26 s on 16 vCPUs (Intel Xeon 6975P-C)."]}